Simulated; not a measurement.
{"formula": "RbLi6OsO6", "space_group": "R-3m", "property": "effective masses", "method": {"name": "r²SCAN without spin–orbit coupling or phonons, as the bare bands' conductivity masses, averaged over each edge's carriers at 300 K", "program": "The DFT code and BoltzTraP2 26.3.1"}, "notes": ["A carrier's mass is the harmonic mean over directions.", "The distance to the next band is the least at one k-point, among the states within 0.1 eV of the edge.", "Spin–orbit coupling on its heavy atoms can change the masses markedly.", "The moments are held in their order, which a real crystal may have lost at 300 K. Another order, even of nearly the same energy, can halve or double a heavy mass.", "The remaining notes are on the crystal's structure and ground state.", "With spin–orbit coupling a gap in r²SCAN is usually too narrow, so it needn't be nearer the real one than the gap without.", "The magnetic orders were compared without spin–orbit coupling, which is strong on Os, and can change which is lowest.", "r²SCAN can choose the wrong magnetic order, or give one to a crystal that really has none."], "caution": "Some of these results are doubtful; see the notes after them.", "structure": {"cell": {"a": 8.208, "c": 7.168}, "sites": [["Rb", "3a", 0, 0, 0], ["Li", "18g", 0.3401, 0, 0.5], ["Os", "3b", 0, 0, 0.5], ["O", "18h", 0.1175, 0.8825, 0.6534]], "relaxed_in": "r²SCAN", "starting_structure": "a calculated one, made by putting other elements into a structure from the Materials Project or the Crystallography Open Database and relaxing it with the learned potential PET-OMat"}, "values": {"electron_mass_mₑ": 45, "electron_masses_by_direction_mₑ": {"in the ab plane": 48, "along c": 41}, "electron_density_of_states_mass_mₑ": 17, "effective_density_of_conduction_states_at_300_K_per_cm3": 1.8e+21, "distance_to_the_next_conduction_band_of_its_spin_eV": 0.0, "hole_mass_mₑ": 24, "hole_masses_by_direction_mₑ": {"in the ab plane": 22, "along c": 32}, "hole_density_of_states_mass_mₑ": 29, "effective_density_of_valence_states_at_300_K_per_cm3": 3.8e+21, "distance_to_the_next_valence_band_of_its_spin_eV": 0.0}, "ground_state": {"method": "r²SCAN", "program": "dft", "energy_above_hull_meV_per_atom": 0, "magnetic_order": "antiferromagnetic"}, "notes_on_the_results": {"notes": ["Two bands of one spin meet at the valence top, to within 5 meV.", "The gap of these bands, 1.91 eV, is well under HSE06's, 3.23, so their edges may be other states than the real ones, or have other shapes.", "The magnetic cell is twice as large as the crystal's primitive cell. That folds the bands, so the next band can be the same one, brought from another wavevector.", "The interpolation failed our checks on a uniform k-mesh of 175 points, so these masses are from one of 576, with any finer points near the band edges.", "The remaining notes are on the crystal's structure and ground state.", "Without a U, the gap in r²SCAN of a compound with moments on an open d shell can be several times too narrow."], "on_the_method": {"known_error": "We have no test on magnets or on bands as narrow as its electrons' and holes', whose masses depend strongly on the functional, and whose real carriers often hop as small polarons."}}, "run_times": {"this_property": ["r²SCAN single point with band energies, 9 runs (28 atoms, 175 k-points, spin-polarised): from 7 s (bands at 26 k-points) to 96 s (bands at 320 k-points) on 16 vCPUs, summing to 5.5 min.", "BoltzTraP2, band interpolation and Boltzmann transport, 2 runs (28 atoms, 12 bands): 6 s (103 irreducible k-points) and 11 s (347 irreducible k-points) on 4 vCPUs (AMD EPYC).", "Together these used 89 vCPU-minutes."]}}